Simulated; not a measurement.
{"material": "amorphous SiO₂/largely crystalline HfO₂ with an oxide layer of 75% Ta and 25% Pm", "family": "dipole layers between amorphous silica and largely crystalline hafnia", "design": {"dopant": "Pm", "codopant": "Ta", "share": 75}, "added_cations_1e14_per_cm2": {"Pm": 1.81, "Ta": 5.44}, "method": "Learned potentials made this structure. NEP89 quenched the two films, and PET-MAD relaxed them, and then, with every mass set to 25 u, melted the middle of the stack at 5000 K, held it at 3200 K for 4.5 ps, cooled it to 1400 K in 9 ps and then to 100 K, and relaxed it. r²SCAN in our DFT code at 500 eV (PAW, Γ point, dipole correction) then relaxed it for up to 12 steps, towards 0.12 eV/Å. Atoms tagged 0 stayed where the potentials put them, and those tagged 2 moved as one body. The undoped stacks' and crystalline oxides' values were calculated beforehand in our DFT code, with the same PAW files. A threshold shift is the vacuum step of a blank, which is the same stack with a layer of HfO₂, less this stack's. The learned potential is poor for open 4f shells, so it melted La in place of Pm, and only the DFT relaxation tells the two apart. There Pm is trivalent, with its 4f electrons held in the core, so their levels are left out of the gap.", "check_against_measurements": "This method missed its check: for six elements, differences between mean shifts were 0.32 V off, where 0.25 was allowed and predicting no change gives 0.44. That supports a large change's direction, and not its size. The other quantities are unchecked. No measured shift was compared for Pm.", "limits": "There is no silicon channel, gate metal or fixed charge, and the layer was put at the interface by hand. The potentials have no explicit long-range electrostatics. PET-MAD's energies favour large dipoles more than r²SCAN's do, so it probably exaggerates differences between layers. The slab's free faces can set its gap. The melt's height is fixed by an assumed volume for each oxide, which the added thickness mostly repeats.", "note": "This is one small glass. Its step scatters from glass to glass by 0.6 to 1.2 V, depending on the layer, so only the mean of many is a prediction. A state's shares are as our DFT code divides it among the atoms, and another division would give other shares.", "caution": "Some of these results are doubtful; see the notes after them.", "zero_of_the_shifts": "The blank only adds HfO₂ to HfO₂, which should shift nothing, yet its vacuum step lies 0.26 ± 0.05 V from that of the stack with no layer, for an unknown cause. So the zero of these shifts is unsure by about that much, and those from the blank were mostly more negative than the measured ones. This layer's mean shift is negative from the blank and positive from the stack with no layer, so the calculation doesn't show which way it moves a threshold.", "threshold_shift_of_all_cells_V": {"mean": -0.23, "standard_error": 0.068, "cells": 128, "mean_from_the_stack_with_no_layer": 0.035}, "r2SCAN": {"vacuum_step_hafnia_less_silica_eV": -1.526, "slab_gap_eV": 4.328, "highest_filled_state_shares": {"Si": 0.0, "O": 0.95, "Hf": 0.05, "Pm": 0.0, "Ta": 0.0}, "lowest_empty_state_shares": {"Si": 0.0, "O": 0.41, "Hf": 0.5, "Pm": 0.05, "Ta": 0.03}, "threshold_shift_V": 0.052, "largest_force_left_eV_per_angstrom": 0.104, "dopants": {"Pm": {"effective_coordination_number": 4.66, "oxygen_bond_angstrom": 2.374, "share_of_its_oxygens_on_Si": 0.18, "share_of_its_oxygens_on_Hf": 0.82}, "Ta": {"effective_coordination_number": 4.58, "oxygen_bond_angstrom": 1.91, "share_of_its_oxygens_on_Si": 0.38, "share_of_its_oxygens_on_Hf": 0.42}}, "Si_O_Si_bridges": 41, "oxygens_on_one_Si": 14, "O_O_bonds": 0}, "structure_from_the_learned_potentials": {"cell_angstrom": [10.5, 10.5, 30.0], "elements": "Si Si O O O O O Si O O Si O O O Si O O O Si O O Si Si O O O O Si O O O O Si O Si O Si O Si O O O O O Si O Si Si Si O O Si Si O O O O O O Si O O O O O Si O Si Si O Si O O O O Hf O Hf Hf Hf O O O O O O Hf Hf Hf O O O Hf Hf Hf O O O O O Hf O O O O Hf Hf O O Hf O Hf O O O Hf Hf O O O Hf Hf O O Hf O Hf Hf O Hf O Hf O O O O O O O O O O O O Pm O O Ta Ta O Ta O O Ta O O O Ta Pm O O O O O O O Ta O O O", "tags": "00011101010000001100100100011011000111101101111110000000010110110001011022212212211211211212211211212222111122221212121212111122212211111111222211111111111111111111111111", "positions_angstrom": [[7.484, 8.54, 6.402], [7.099, 0.85, 6.391], [1.597, 6.34, 6.06], [7.326, 8.638, 13.92], [6.944, 6.604, 11.944], [6.405, 1.764, 12.032], [4.735, 9.194, 9.069], [3.078, 1.028, 13.574], [6.748, 2.186, 5.525], [0.289, 0.0, 11.467], [2.865, 2.581, 6.527], [6.34, 3.605, 7.635], [8.898, 7.745, 6.449], [1.711, 3.65, 6.091], [1.023, 4.974, 6.702], [5.766, 0.5, 7.291], [3.464, 10.366, 12.514], [5.77, 4.315, 12.584], [5.43, 6.338, 6.166], [4.28, 2.982, 5.887], [7.847, 2.711, 10.152], [6.027, 9.98, 8.541], [9.657, 0.68, 8.221], [10.309, 2.603, 11.469], [5.428, 6.012, 7.781], [2.886, 7.628, 8.017], [1.308, 4.886, 8.304], [2.918, 5.409, 11.075], [3.004, 7.75, 12.996], [9.919, 5.189, 6.51], [6.648, 0.366, 9.729], [1.559, 6.166, 10.502], [6.574, 5.019, 8.418], [10.076, 2.051, 9.016], [5.82, 3.424, 6.094], [2.228, 1.661, 10.47], [6.462, 1.822, 10.429], [2.583, 5.076, 12.605], [3.632, 8.849, 11.97], [6.456, 7.503, 5.736], [4.944, 2.245, 9.966], [9.809, 4.654, 9.973], [7.07, 8.876, 7.95], [6.557, 0.776, 14.439], [5.83, 5.456, 11.456], [6.382, 4.92, 10.003], [9.456, 3.038, 10.142], [0.974, 3.868, 16.031], [9.436, 9.734, 10.954], [3.097, 2.569, 8.127], [2.08, 8.963, 5.931], [1.762, 10.338, 6.761], [2.645, 7.499, 6.412], [8.332, 1.097, 7.411], [2.472, 10.2, 8.205], [7.482, 9.965, 5.591], [10.321, 6.966, 8.461], [2.825, 8.746, 10.527], [4.007, 6.961, 5.723], [0.467, 5.719, 9.392], [2.822, 0.326, 14.993], [2.395, 1.121, 6.007], [9.428, 10.023, 9.341], [3.13, 4.075, 10.23], [0.201, 0.15, 7.091], [9.241, 6.435, 7.339], [7.943, 5.784, 8.031], [1.013, 1.474, 11.569], [3.154, 8.936, 8.939], [9.068, 8.169, 11.346], [3.359, 2.581, 9.716], [5.884, 4.93, 5.438], [5.438, 4.202, 22.545], [5.44, 7.702, 22.539], [7.966, 0.708, 22.739], [2.047, 2.803, 18.744], [7.963, 7.707, 22.736], [4.182, 0.702, 24.122], [3.449, 0.382, 20.488], [9.431, 4.204, 24.134], [2.712, 7.699, 22.73], [4.203, 6.28, 20.708], [1.242, 6.448, 20.842], [0.191, 0.715, 22.541], [6.076, 0.357, 17.033], [1.239, 4.475, 17.547], [4.183, 4.2, 24.128], [7.099, 0.81, 20.159], [2.229, 0.527, 16.826], [5.472, 2.454, 24.502], [8.084, 10.279, 11.725], [0.187, 4.202, 22.551], [9.432, 7.705, 24.123], [8.046, 3.795, 16.075], [7.677, 4.231, 19.76], [3.032, 2.448, 24.557], [7.727, 4.928, 17.835], [7.178, 2.585, 21.02], [0.223, 9.457, 24.485], [7.94, 8.799, 16.537], [1.6, 9.453, 23.018], [0.189, 7.701, 22.541], [2.716, 0.705, 22.732], [3.033, 9.45, 24.543], [6.806, 5.771, 20.86], [2.771, 7.684, 20.362], [4.22, 4.255, 20.672], [2.957, 6.913, 15.688], [8.282, 5.96, 24.556], [9.435, 0.706, 24.126], [5.442, 0.712, 22.543], [1.596, 2.452, 23.031], [0.403, 6.627, 13.87], [5.471, 9.453, 24.49], [3.162, 2.417, 20.743], [6.848, 5.955, 23.028], [0.688, 5.675, 19.069], [7.963, 4.205, 22.748], [10.04, 7.115, 18.193], [3.033, 5.955, 24.554], [5.902, 7.568, 20.201], [6.85, 9.457, 23.026], [8.804, 10.485, 19.275], [5.212, 7.218, 18.288], [8.252, 6.961, 17.317], [3.568, 2.208, 17.464], [4.18, 7.7, 24.118], [1.595, 5.949, 23.03], [8.284, 9.456, 24.554], [5.557, 2.195, 17.709], [0.222, 5.957, 24.502], [6.848, 2.456, 23.033], [1.831, 9.43, 20.915], [7.658, 7.583, 19.152], [7.018, 9.345, 20.917], [8.842, 1.945, 16.442], [5.237, 0.926, 19.532], [9.544, 4.862, 19.842], [7.561, 2.22, 18.632], [2.001, 4.559, 15.022], [8.284, 2.455, 24.562], [5.471, 5.954, 24.494], [0.224, 2.452, 24.505], [2.712, 4.201, 22.745], [8.834, 5.674, 13.478], [0.323, 10.422, 17.241], [9.99, 4.231, 15.542], [3.843, 7.763, 17.103], [9.608, 1.157, 17.93], [5.299, 8.792, 11.823], [2.166, 6.256, 14.037], [1.683, 1.675, 13.024], [1.198, 2.31, 16.493], [6.119, 2.515, 13.716], [8.012, 5.949, 15.526], [5.165, 8.508, 15.78], [3.317, 9.47, 17.438], [6.566, 9.716, 15.637], [9.413, 8.422, 20.336], [2.412, 7.165, 18.478], [4.376, 6.158, 11.084], [0.071, 2.336, 18.995], [5.426, 3.794, 19.207], [2.252, 0.753, 18.999], [4.219, 2.178, 13.737], [6.105, 3.051, 15.964], [7.166, 8.613, 12.135], [2.442, 4.509, 19.696], [4.35, 8.989, 20.326], [7.789, 3.537, 14.059]]}, "structure_after_r2SCAN": {"cell_angstrom": [10.5, 10.5, 30.0], "elements": "Si Si O O O O O Si O O Si O O O Si O O O Si O O Si Si O O O O Si O O O O Si O Si O Si O Si O O O O O Si O Si Si Si O O Si Si O O O O O O Si O O O O O Si O Si Si O Si O O O O Hf O Hf Hf Hf O O O O O O Hf Hf Hf O O O Hf Hf Hf O O O O O Hf O O O O Hf Hf O O Hf O Hf O O O Hf Hf O O O Hf Hf O O Hf O Hf Hf O Hf O Hf O O O O O O O O O O O O Pm O O Ta Ta O Ta O O Ta O O O Ta Pm O O O O O O O Ta O O O", "tags": "00011101010000001100100100011011000111101101111110000000010110110001011022212212211211211212211211212222111122221212121212111122212211111111222211111111111111111111111111", "positions_angstrom": [[7.484, 8.54, 6.402], [7.099, 0.85, 6.391], [1.597, 6.34, 6.06], [7.149, 8.894, 13.916], [6.888, 6.715, 11.976], [6.414, 1.95, 12.012], [4.735, 9.194, 9.069], [3.033, 1.212, 13.536], [6.748, 2.186, 5.525], [0.297, 0.034, 11.488], [2.865, 2.581, 6.527], [6.34, 3.605, 7.635], [8.898, 7.745, 6.449], [1.711, 3.65, 6.091], [1.023, 4.974, 6.702], [5.766, 0.5, 7.291], [3.463, 10.548, 12.49], [5.529, 4.459, 12.481], [5.43, 6.338, 6.166], [4.28, 2.982, 5.887], [7.814, 2.75, 10.061], [6.027, 9.98, 8.541], [9.657, 0.68, 8.221], [10.232, 2.615, 11.446], [5.428, 6.012, 7.781], [2.886, 7.628, 8.017], [1.308, 4.886, 8.304], [2.912, 5.494, 11.05], [3.081, 7.95, 12.984], [9.919, 5.189, 6.51], [6.608, 0.392, 9.738], [1.534, 6.213, 10.477], [6.574, 5.019, 8.418], [10.076, 2.051, 9.016], [5.82, 3.424, 6.094], [2.177, 1.709, 10.437], [6.435, 1.873, 10.409], [2.605, 5.274, 12.603], [3.63, 9.039, 11.93], [6.456, 7.503, 5.736], [4.91, 2.276, 9.96], [9.796, 4.664, 9.94], [7.07, 8.876, 7.95], [6.568, 1.129, 14.416], [5.774, 5.614, 11.395], [6.394, 4.993, 10.011], [9.421, 3.054, 10.105], [0.775, 4.246, 15.879], [9.444, 9.769, 10.98], [3.097, 2.569, 8.127], [2.08, 8.963, 5.931], [1.762, 10.338, 6.761], [2.645, 7.499, 6.412], [8.332, 1.097, 7.411], [2.472, 10.2, 8.205], [7.482, 9.965, 5.591], [10.321, 6.966, 8.461], [2.793, 8.85, 10.523], [4.007, 6.961, 5.723], [0.459, 5.722, 9.378], [2.721, 0.57, 14.968], [2.395, 1.121, 6.007], [9.433, 10.027, 9.356], [3.108, 4.116, 10.266], [0.201, 0.15, 7.091], [9.241, 6.435, 7.339], [7.943, 5.784, 8.031], [0.97, 1.534, 11.54], [3.154, 8.936, 8.939], [9.06, 8.222, 11.452], [3.329, 2.626, 9.717], [5.884, 4.93, 5.438], [5.198, 4.717, 22.414], [5.2, 8.218, 22.407], [7.725, 1.224, 22.608], [1.854, 3.274, 18.56], [7.722, 8.222, 22.605], [3.941, 1.217, 23.991], [3.243, 0.892, 20.375], [9.191, 4.72, 24.003], [2.471, 8.214, 22.598], [3.966, 6.778, 20.611], [1.068, 6.882, 20.751], [-0.049, 1.23, 22.41], [5.947, 0.795, 16.987], [0.796, 4.915, 17.395], [3.943, 4.716, 23.997], [6.898, 1.302, 20.07], [2.014, 0.902, 16.746], [5.231, 2.97, 24.371], [8.089, 10.37, 11.698], [-0.053, 4.718, 22.42], [9.191, 8.221, 23.992], [7.904, 4.276, 15.917], [7.465, 4.72, 19.641], [2.792, 2.963, 24.426], [7.548, 5.379, 17.696], [6.944, 3.099, 20.901], [-0.017, 9.972, 24.354], [7.859, 9.263, 16.497], [1.36, 9.968, 22.887], [-0.051, 8.216, 22.409], [2.475, 1.221, 22.601], [2.792, 9.966, 24.412], [6.576, 6.253, 20.735], [2.537, 8.195, 20.253], [4.017, 4.766, 20.504], [2.893, 7.226, 15.65], [8.042, 6.476, 24.425], [9.195, 1.222, 23.994], [5.202, 1.228, 22.412], [1.356, 2.968, 22.9], [0.435, 6.945, 13.776], [5.231, 9.969, 24.359], [2.931, 2.943, 20.598], [6.607, 6.47, 22.896], [0.508, 6.154, 18.959], [7.723, 4.721, 22.617], [9.859, 7.677, 18.209], [2.793, 6.47, 24.422], [5.676, 8.061, 20.103], [6.61, 9.972, 22.895], [8.635, 10.941, 19.259], [5.005, 7.623, 18.221], [8.133, 7.417, 17.253], [3.402, 2.642, 17.331], [3.94, 8.215, 23.986], [1.355, 6.465, 22.899], [8.044, 9.971, 24.423], [5.374, 2.646, 17.592], [-0.018, 6.472, 24.371], [6.607, 2.972, 22.902], [1.601, 9.939, 20.793], [7.437, 8.04, 19.053], [6.801, 9.828, 20.798], [8.716, 2.488, 16.386], [5.034, 1.431, 19.439], [9.326, 5.372, 19.722], [7.39, 2.645, 18.544], [1.959, 4.87, 15.022], [8.044, 2.97, 24.43], [5.231, 6.469, 24.363], [-0.017, 2.967, 24.374], [2.472, 4.717, 22.614], [8.896, 6.043, 13.43], [0.094, 10.872, 17.168], [9.872, 4.545, 15.149], [3.68, 8.202, 17.031], [9.397, 1.62, 17.875], [5.276, 8.962, 11.729], [2.174, 6.519, 13.986], [1.638, 1.829, 12.975], [1.049, 2.724, 16.413], [6.03, 2.854, 13.617], [8.075, 6.419, 15.445], [5.012, 8.962, 15.752], [3.132, 9.898, 17.413], [6.454, 10.135, 15.608], [9.134, 8.895, 20.218], [2.184, 7.632, 18.384], [4.339, 6.3, 10.954], [-0.105, 2.768, 18.913], [5.248, 4.277, 19.06], [2.066, 1.235, 18.877], [4.168, 2.362, 13.687], [6.0, 3.46, 15.829], [7.105, 8.764, 12.139], [2.298, 5.017, 19.416], [4.127, 9.49, 20.207], [7.624, 4.024, 13.909]]}, "notes_on_the_results": {"known_limit": "Where our DFT code holds a lanthanide's 4f shell in the core, it uses pslibrary's PAW files with an added f projector. That projector was set by agreement with VASP, so a repeat in VASP isn't wholly independent. "}, "run_times": ["melt and quench of 2 cells with the learned potential PET-MAD, 64 runs (170 atoms): 2,063 to 6,745 s each on 4 vCPUs (AMD EPYC, Intel Xeon).", "r²SCAN relaxation in our DFT code, 128 runs (170 atoms): 132 to 729 s each on 16 vCPUs (AMD EPYC, Intel Xeon).", "HSE06 single point in our DFT code, 4 runs (170 atoms): 686 to 1,830 s each on 16 vCPUs (AMD EPYC, Intel Xeon)."]}